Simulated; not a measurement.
{"formula": "FeTi3Sb2(PO4)6", "space_group": "R3", "property": "band gap", "method": {"name": "HSE06, without phonons or spin–orbit coupling, but for the values that name the coupling", "program": "dft", "known_error": "In our tests on 44 magnetic insulators of 3d metals, HSE06 missed the measured gap, mostly an edge of absorption, by 0.7 eV on average, and was usually too wide."}, "notes": ["The least direct gap is taken within one spin.", "HSE06's band edges were sought on its k-mesh, at points where the ground state's bands lie at or near their edges, and where its own levels pointed to a narrower gap. So a place that symmetry doesn't fix is usually taken from those bands, and is only rough.", "HSE06 can hold up moments and open a false gap in a compound that is really a metal, as many with one d electron or a mixed valence are.", "That is with the moments along c, and is only an estimate, since a magnet's band edges may be other states in the two methods.", "Coordinates of k are in the reciprocal axes of the conventional cell.", "The remaining notes are on the crystal's structure and ground state.", "r²SCAN+U can choose the wrong magnetic order, or give one to a crystal that really has none."], "caution": "The crystal's structure or ground state is in some doubt; see the notes after the results.", "values": {"band_gap_eV": 1.83, "gap_type": "indirect, but nearly direct", "valence_top_at": "Γ", "conduction_bottom_at": "near k = (0.01, 0.26, 0.13)", "least_direct_gap_eV": 1.84, "least_direct_gap_at": "near k = (0.05, 0.09, 0.02)", "band_gap_with_spin_orbit_eV": 1.83, "sizes_of_the_largest_moments_within_atomic_spheres_μB": {"Fe": 3.41, "Ti": 0.74}}, "structure": {"cell": {"a": 8.501, "c": 23.184}, "sites": [["Fe", "3a", 0, 0, 0.0158], ["Ti", "3a", 0, 0, 0.2004], ["Ti", "3a", 0, 0, 0.5046], ["Ti", "3a", 0, 0, 0.7006], ["Sb", "3a", 0, 0, 0.3749], ["Sb", "3a", 0, 0, 0.8855], ["P", "9b", 0.036, 0.3728, 0.7631], ["P", "9b", 0.0452, 0.6686, 0.265], ["O", "9b", 0.084, 0.2477, 0.0462], ["O", "9b", 0.0512, 0.2047, 0.749], ["O", "9b", -0.0067, 0.8128, 0.2577], ["O", "9b", 0.1286, 0.4537, 0.8199], ["O", "9b", 0.1665, 0.706, 0.3174], ["O", "9b", 0.1206, 0.6382, 0.2093], ["O", "9b", 0.1885, 0.7207, 0.6086], ["O", "9b", 0.1433, 0.5117, 0.1032]], "relaxed_in": "r²SCAN+U (U = 2.5 eV on Fe and 1.4 eV on Ti)", "starting_structure": "a calculated one from the Materials Project"}, "ground_state": {"method": "r²SCAN+U", "program": "dft", "energy_above_hull_meV_per_atom": 66, "band_gap_eV": 0.91, "band_gap_with_spin_orbit_eV": 0.91, "magnetic_order": "ferromagnetic", "kind_of_order_is_decided_in_this_method": false}, "notes_on_the_results": {"notes": ["At their nearest, the two edges' k-points lie 0.22 Å⁻¹ apart.", "Both edges belong to the majority spin.", "Spin–orbit coupling doesn't change the gap in r²SCAN+U on this structure, and so is taken not to change HSE06's.", "The remaining notes are on the crystal's structure and ground state.", "The crystal's relaxation moved far from the starting structure.", "The magnetic order is undecided, since the lowest states are too close to rank with confidence."]}, "run_times": {"this_property": ["HSE06 single point with band energies (36 atoms, 16 k-points, bands at 4 k-points, spin-polarised): 2.1 min on 16 vCPUs (AMD EPYC)."]}}